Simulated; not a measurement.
{"formula": "ZrV2O6", "space_group": "Cm", "property": "surface energy and band edges", "of": {"face": "(3 1 0)", "terminations": ["O, with Zr at 0.24 Å, half a plane of O at 0.33 Å and O at 0.54 Å beneath it as cut", "half a plane of O, with O at 0.42 Å beneath it as cut"]}, "method": {"name": "r²SCAN+U (U = 1 eV on V) on a slab", "program": "dft"}, "notes": ["The cut isn't flat, but goes round some atoms.", "The cut breaks 11.0 Zr–O (2.09 to 2.24 Å) and 8.8 V–O (1.91 to 2.17 Å) bonds per nm², for the two new faces together.", "The slab's two sides differ, so its energy and stress are their means, and any pair of numbers is in the order of the terminations.", "With a U, the d or f electrons at a face may have several states, and no other was sought.", "The slab is bare and stoichiometric. A learned potential (PET-OMat) chose its cut.", "The remaining notes are on the crystal's structure and ground state.", "r²SCAN+U can choose the wrong magnetic order, or give one to a crystal that really has none.", "A U can give moments to a compound with one d electron that really has none, as it does the metal SrVO₃, and VO₂, whose ions really pair."], "caution": "Some of these results are doubtful; see the notes after them.", "structure": {"cell": {"a": 9.677, "b": 3.642, "c": 6.553, "beta": 118.35}, "sites": [["Zr", "2a", 0, 0, 0], ["V", "2a", 0.165, 0, 0.6087], ["V", "2a", 0.8012, 0, 0.3581], ["O", "2a", 0.0132, 0, 0.6849], ["O", "2a", 0.2367, 0, 0.3525], ["O", "2a", 0.3469, 0, 0.8836], ["O", "2a", 0.6303, 0, 0.0659], ["O", "2a", 0.7109, 0, 0.5765], ["O", "2a", 0.9512, 0, 0.278]], "relaxed_in": "r²SCAN+U (U = 1 eV on V)", "starting_structure": "a calculated one from the Alexandria database", "slab": {"atoms": 144, "thickness_A": 17.9, "surface_cell": {"a": 7.3, "b": 12.84, "gamma": 75.7}}}, "values": {"mean_surface_energy_J_per_m2": null, "ionisation_energy_eV": null, "electron_affinity_eV": null}, "ground_state": {"method": "r²SCAN+U", "program": "dft", "energy_above_hull_meV_per_atom": 63, "magnetic_order": "antiferromagnetic"}, "notes_on_the_results": {"notes": ["Those differ slightly, which adds to the error of any difference between the runs, and can by itself fail a check.", "As cut, the slab has an electric field inside, from a polar cut or from charge that passes between its sides, and it wasn't relaxed. Another termination of this face needn't have one. Such a field tilts a slab's levels, and makes its energy depend on its thickness. So its figures are unreliable, and none is given as a value."], "on_the_method": {"known_error": "None applies, since it gives no value."}}, "run_times": {"this_property": ["The learned potential PET-OMat, first guess at the structure, which DFT may not use (18 atoms): 7 s on 4 vCPUs (AMD EPYC).", "The learned potential PET-OMat, screening and relaxations of candidate slabs, 7 runs: from 86 s (at most 96 atoms, 1 face) to 7.8 min (at most 96 atoms, 14 faces) on 16 vCPUs, summing to 23 min.", "r²SCAN+U single point (90 atoms, 9 k-points, spin-polarised, cell with vacuum): 29 min on 16 vCPUs (AMD EPYC).", "r²SCAN+U single point (144 atoms, 6 k-points, spin-polarised, cell with vacuum): 39 min on 32 vCPUs (AMD EPYC).", "r²SCAN+U single point, 14 runs (spin-polarised): from 13 s (18 atoms, 60 k-points) to 22 min (90 atoms, 64 k-points, cell with vacuum) on 16 vCPUs (AMD EPYC), summing to 84 min.", "r²SCAN+U single point, 2 runs (spin-polarised, cell with vacuum): 25 min (108 atoms, 56 k-points) and 33 min (144 atoms, 40 k-points) on 32 vCPUs (AMD EPYC).", "r²SCAN+U relaxation in a fixed cell, 6 runs (spin-polarised): from 31 s (18 atoms, 63 k-points, 8 steps) to 23 min (90 atoms, 25 k-points, cell with vacuum, 11 steps) on 16 vCPUs (AMD EPYC), summing to 66 min.", "r²SCAN+U single point, with its SCF unconverged, 2 runs (90 atoms, 9 k-points, spin-polarised, cell with vacuum): 39 to 65 min each on 16 vCPUs (AMD EPYC).", "r²SCAN+U single point, with its SCF unconverged (144 atoms, 6 k-points, spin-polarised, cell with vacuum): 60 min on 32 vCPUs (AMD EPYC).", "r²SCAN+U single point, unfinished, 2 runs (90 atoms, 9 k-points, spin-polarised, cell with vacuum): 5.0 h each on 32 vCPUs (AMD EPYC).", "r²SCAN+U single point, out of memory (144 atoms, 6 k-points, spin-polarised, cell with vacuum): 12 s on 32 vCPUs (Intel Xeon).", "r²SCAN+U single point with band energies (18 atoms, 36 k-points, bands at 1 k-point, spin-polarised): 20 s on 4 vCPUs (AMD EPYC).", "HSE06 single point with band energies (18 atoms, 36 k-points, bands at 4 k-points, spin-polarised): 73 s on 16 vCPUs (AMD EPYC).", "Together these used 486 vCPU-hours.", "These runs were for 6 cuts of its faces together."]}}